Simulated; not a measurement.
{"formula": "Ca2Bi2O2S3", "space_group": "C2/m", "property": "Seebeck coefficient against doping and temperature", "of": {"carriers": "electrons"}, "method": {"name": "Boltzmann equation at a constant relaxation time, on HSE06's bands with spin–orbit coupling, as our own script fitted them to its levels and r²SCAN's", "program": "The DFT code and BoltzTraP2 26.3.1", "known_error": "In our only tests with gaps over 1 eV in r²SCAN, on three oxides and TiCoSb, whose gaps reach 2.2 eV, it fell short of all 14 measured coefficients, typically by a third."}, "notes": ["BoltzTraP2 interpolated the bands from 429 k-points that symmetry leaves distinct, and misses further points near the edges by about 1 meV.", "Each mass is that of one parabolic band with as many electrons and the same conductivity or Seebeck coefficient.", "While one sign of carrier conducts, the coefficient depends on how the relaxation time changes with energy, and not on its length. The second set of values has scattering in proportion to the density of states, which in doped crystals missed measurements by more, nearly always falling short, and sometimes had the wrong sign.", "The highest power factor is sought among the dopings of 10¹⁷ to 10²¹ per cm³ that give the coefficient the carriers' own sign, and leave the Fermi level within 0.5 eV of the gap.", "Doping only moves the Fermi level in the static crystal's bands, which is crude at 10²¹ per cm³. Phonon drag and polarons are left out, and whether the crystal can be so doped or so heated isn't calculated.", "The remaining notes are on the crystal's structure and ground state.", "Without spin–orbit coupling, the gap in r²SCAN of a compound of Pb, Bi or Po can be far wider than the real one, as it is in PbTe and Bi₂Te₃.", "With spin–orbit coupling a gap in r²SCAN is usually too narrow, so it needn't be nearer the real one than the gap without."], "caution": "Some of these results are doubtful; see the notes after them.", "structure": {"cell": {"a": 12.805, "b": 3.916, "c": 9.927, "beta": 127.9}, "sites": [["Ca", "4i", 0.1068, 0, 0.361], ["Bi", "4i", 0.292, 0, 0.8559], ["O", "4i", 0.2901, 0, 0.6406], ["S", "2a", 0, 0, 0], ["S", "4i", 0.3955, 0, 0.2637]], "relaxed_in": "r²SCAN", "starting_structure": "a calculated one, made by putting other elements into a structure from the Materials Project or the Crystallography Open Database and relaxing it with the learned potential PET-OMat"}, "values": {"net_doping_per_cm3": [1e+18, 1e+19, 1e+20, 1e+21], "seebeck_coefficient_microvolt_per_K": {"300 K": [-613, -415, -218, -37], "600 K": [-666, -468, -269, -70], "900 K": [-695, -497, -298, -100]}, "seebeck_coefficient_with_scattering_by_density_of_states_microvolt_per_K": {"300 K": [-589, -392, -207, -60], "600 K": [-673, -475, -279, -87], "900 K": [-703, -505, -306, -100]}, "seebeck_coefficient_by_axis_microvolt_per_K": {"best conducting": {"300 K": [-616, -418, -221, -39], "600 K": [-669, -471, -272, -72], "900 K": [-698, -499, -300, -101]}, "second": {"300 K": [-576, -378, -178, 47], "600 K": [-610, -411, -210, 18], "900 K": [-632, -434, -233, -29]}, "third": {"300 K": [-582, -383, -183, 44], "600 K": [-616, -418, -217, -22], "900 K": [-656, -458, -260, -114]}}, "conductivity_over_relaxation_time_1e18_per_ohm_m_s": {"300 K": [0.039, 0.39, 3.8, 31], "600 K": [0.035, 0.35, 3.5, 29], "900 K": [0.032, 0.32, 3.1, 27]}, "conductivity_over_relaxation_time_by_axis_1e18_per_ohm_m_s": {"best conducting": {"300 K": [0.11, 1.1, 11, 91], "600 K": [0.1, 1.0, 9.9, 86], "900 K": [0.092, 0.92, 9.1, 79]}, "second": {"300 K": [0.0076, 0.075, 0.69, 1.8], "600 K": [0.0047, 0.046, 0.43, 1.5], "900 K": [0.0032, 0.032, 0.3, 1.4]}, "third": {"300 K": [0.0013, 0.013, 0.12, 0.32], "600 K": [0.00083, 0.0083, 0.077, 0.3], "900 K": [0.00061, 0.006, 0.057, 0.34]}}, "undoped_seebeck_coefficient_microvolt_per_K": {"900 K": -60}, "undoped_seebeck_coefficient_with_scattering_by_density_of_states_microvolt_per_K": {"900 K": 415}, "undoped_seebeck_coefficient_by_axis_microvolt_per_K": {"best conducting": {"900 K": -503}, "second": {"900 K": 1001}, "third": {"900 K": 974}}, "undoped_conductivity_over_relaxation_time_1e18_per_ohm_m_s": {"900 K": 0.00012}, "undoped_conductivity_over_relaxation_time_by_axis_1e18_per_ohm_m_s": {"best conducting": {"900 K": 0.00026}, "second": {"900 K": 7.9e-05}, "third": {"900 K": 3.1e-05}}, "undoped_carriers_of_each_sign_per_cm3": {"900 K": 2000000000000000.0}, "fermi_level_above_the_conduction_band_bottom_eV": {"300 K": [-0.12, -0.06, 0.0, 0.15], "600 K": [-0.3, -0.18, -0.05, 0.15], "900 K": [-0.48, -0.3, -0.12, 0.14]}, "conductivity_mass_in_electron_masses": {"300 K": [0.72, 0.72, 0.73, 0.91], "600 K": [0.8, 0.8, 0.82, 0.96], "900 K": [0.89, 0.89, 0.9, 1.0]}, "seebeck_mass_in_electron_masses": {"300 K": [2.5, 2.5, 2.4, 1.2], "600 K": [1.9, 1.9, 1.8, 1.2], "900 K": [1.6, 1.6, 1.5, 1.2]}, "highest_power_factor_over_relaxation_time_1e10_W_per_m_K2_s": {"300 K": 19, "600 K": 30, "900 K": 38}, "doping_at_that_power_factor_per_cm3": {"300 K": 2e+20, "600 K": 3e+20, "900 K": 4e+20}, "seebeck_coefficient_at_that_power_factor_microvolt_per_K": {"300 K": -173, "600 K": -182, "900 K": -184}, "gap_of_these_bands_eV": 1.82}, "ground_state": {"method": "r²SCAN", "program": "dft", "energy_above_hull_meV_per_atom": 13, "magnetic_order": "none"}, "notes_on_the_results": {"notes": ["The bands are r²SCAN's, corrected by a fit to HSE06's own levels at 55 k-points. Near the edges the fit misses a point that is left out of it by about 1 meV, on average.", "The bands have a gap of 1.82 eV, against a gap of 1.52 eV in r²SCAN with spin–orbit coupling.", "Within 0.3 eV of their bottom, the conduction bands have minima at the zone-boundary point k = (1, 0, 0) (one valley). Here k is in the reciprocal axes of the conventional cell. Valleys with a barrier of under 15 meV between them count as one.", "The undoped values hang on the gap, and the coefficient above all on the assumption that electrons and holes have the same relaxation time. At 900 K the two sets disagree even in its sign, so the bands alone don't settle it. At 900 K they hold only for a perfect crystal, since a real one's defects can outnumber so few carriers. At 900 K the coefficient can be tens of μV/K off, since the sums count no state over 18 kT from the Fermi level. At 300 and 600 K the gap is too wide for the sums to give them.", "The values without an axis are for grains of all orientations side by side. In so low a symmetry the axes are the conductivity's principal ones, which are found anew at each doping and temperature. It can conduct under 5% as well along the second and along the third as it does at best, so the coefficient there is of little use."]}, "run_times": {"this_property": ["r²SCAN+SOC single point with band energies, 5 runs (9 atoms, 48 k-points): from 10 s (bands at 12 k-points) to 35 s (bands at 150 k-points) on 16 vCPUs (AMD EPYC), summing to 1.7 min.", "Gaussian-process model of a hybrid's correction to the bands, 3 runs: 1 to 2 s each on 4 vCPUs (AMD EPYC), summing to 4 s.", "HSE06+SOC single point with band energies, 2 runs (9 atoms, 24 k-points, light settings): 76 s (bands at 24 k-points) and 76 s (bands at 19 k-points) on 16 vCPUs (AMD EPYC).", "BoltzTraP2, band interpolation and Boltzmann transport (9 atoms, 5 bands, 429 irreducible k-points): 4 s on 4 vCPUs (AMD EPYC).", "BoltzTraP2, band interpolation and search for valleys (9 atoms, 5 bands, 429 irreducible k-points): 3 s on 4 vCPUs (AMD EPYC).", "Together these used 68 vCPU-minutes."]}}